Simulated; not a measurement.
{"formula": "Rh2PtSb", "space_group": "P4/mmm", "property": "plasma frequency and Fermi velocity", "method": {"name": "r²SCAN", "program": "The DFT code and BoltzTraP2 26.3.1", "known_error": "In our tests on 28 metals, its plasma frequencies missed the measured ones by 13% in the median and were mostly too high, most of all in the magnets Fe and FeSn, at 1.7 and 2.6 times the measured."}, "notes": ["BoltzTraP2 interpolated the bands from 294 irreducible k-points. The sums over the Fermi surface are at 300 K, without spin–orbit coupling. The plasma frequency is Drude's, unscreened. All electrons are taken to have one mean free path λ, which isn't calculated. Correlations that make electrons heavier are left out."], "structure": {"cell": {"a": 4.004, "c": 3.874}, "sites": [["Rh", "2e", 0, 0.5, 0.5], ["Pt", "1a", 0, 0, 0], ["Sb", "1c", 0.5, 0.5, 0]], "relaxed_in": "r²SCAN", "starting_structure": "a calculated one from the Alexandria database"}, "values": {"plasma_frequency_eV": 3.37, "rms_fermi_velocity_1e5_m_per_s": 3.15, "resistivity_times_mean_free_path_1e-16_ohm_m2": 14.5, "lowest_plasma_frequency_eV": 3.23, "highest_plasma_frequency_eV": 3.44, "resistivity_times_mean_free_path_along_best_axis_1e-16_ohm_m2": 13.9, "resistivity_times_mean_free_path_along_worst_axis_1e-16_ohm_m2": 15.8}, "ground_state": {"method": "r²SCAN", "program": "dft", "energy_above_hull_meV_per_atom": 14, "magnetic_order": "none"}, "notes_on_the_results": {"notes": ["The plasma frequency is 3.44 eV in the ab plane and 3.23 along c, with a root mean square of 3.37. On their own k-mesh, these sums have 0.68 states per eV and atom at the Fermi level.", "The resistivity times λ is 13.9 × 10⁻¹⁶ Ω m² in the ab plane and 15.8 along c, with a harmonic mean of 14.5."]}, "run_times": {"this_property": ["r²SCAN single point with band energies, 3 runs (4 atoms, 686 k-points): from 8 s (bands at 120 k-points) to 14 s (bands at 294 k-points) on 4 vCPUs (AMD EPYC), summing to 34 s.", "BoltzTraP2, band interpolation and Boltzmann transport, 2 runs (4 atoms, 5 bands): 5 s (120 irreducible k-points) and 6 s (294 irreducible k-points) on 4 vCPUs (AMD EPYC).", "Together these used 3.0 vCPU-minutes."]}}